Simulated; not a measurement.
{"formula": "DyNi10Si2", "space_group": "P4/nmm", "property": "orbital make-up of the electronic states", "method": {"name": "r²SCAN, with Löwdin's projections of the states", "program": "our DFT code", "known_error": "In our tests on 61 crystals, our DFT code and VASP agreed within 0.05 eV on a centre and 1 point on a share nine times in ten, but another choice of orbitals often changes a share by 10 to 60% of itself, and typically moves a centre by 0.1 eV, or by 0.3 for an early metal's d and 0.7 for a metal's p."}, "notes": ["Our DFT code projects the states on free atoms' orbitals, made orthogonal by Löwdin's method, and our own script averages over energy, so counts and shares are approximate.", "A shell's centre is the mean energy of the middle 80% of its filled states, over all its element's atoms, and its marks are the means around their 10% and 90% points. Its count includes its share of the bonds, so a formally empty shell has one too.", "Energies are from the Fermi level, and states are counted down to −12 eV, or −17 for Dy 5d and Si 3p. A shell may have gaps between its marks, so its centre is a mean and needn't be a level. Weight in a distant band can pull a mark far out, and the centre too.", "Densities of states are of both spins, and are converged to about 5%, except beside narrow peaks and in dips. Those at the Fermi level are averaged over about 0.1 eV, so beside a steep edge they take in its tail.", "The rest of the states lies in shells that aren't named, such as most elements' outer s, or in no orbital, as between the atoms. Most metals' empty p shells aren't projected on, so their neighbours' counts and shares take in part of that weight.", "The d shell of Dy is wide enough to take in part of the neighbours' states, so its weight in the filled states and at the Fermi level can be too high.", "The remaining notes are on the crystal's structure and ground state.", "Dy is calculated as trivalent, with its 4f electrons held in the core, so their moment and levels are left out. Its PAW file is pslibrary's, regenerated with an added f projector that was set by agreement with VASP."], "caution": "The crystal's structure or ground state is in some doubt; see the notes after the results.", "values": {"filled_shells": {"Dy 5d": {"electrons_per_atom": 2.4, "centre_eV": -3.06, "lower_mark_eV": -6.8, "upper_mark_eV": -0.9}, "Ni 3d": {"electrons_per_atom": 8.9, "centre_eV": -2.0, "lower_mark_eV": -3.8, "upper_mark_eV": -0.5}, "Si 3p": {"electrons_per_atom": 3.1, "centre_eV": -4.81, "lower_mark_eV": -6.8, "upper_mark_eV": -2.0}}, "states_at_the_fermi_level_per_eV_per_atom": 0.73, "mean_states_per_eV_per_atom_in_ranges_from_the_fermi_level": {"−1.5 to 0 eV": 1.87, "−0.3 to 0 eV": 1.06, "0 to 0.3 eV": 0.57, "0 to 1.5 eV": 0.48}, "shares_at_the_fermi_level_percent": {"Ni 3d": 85, "Si 3p": 5, "Dy 5d": 2, "the rest": 8}, "states_at_the_fermi_level_per_eV_per_atom_of_its_element": {"Dy 5d": 0.19, "Ni 3d": 0.81, "Si 3p": 0.22}}, "structure": {"origin_choice": 2, "cell": {"a": 8.097, "c": 4.626}, "sites": [["Dy", "2c", 0.25, 0.25, 0.2188], ["Ni", "4d", 0, 0, 0], ["Ni", "8i", 0.25, 0.0249, 0.7279], ["Ni", "8i", 0.25, 0.6037, 0.2376], ["Si", "4e", 0, 0, 0.5]], "relaxed_in": "r²SCAN", "starting_structure": "a measured one from the Crystallography Open Database"}, "ground_state": {"method": "r²SCAN", "program": "our DFT code", "energy_above_hull_meV_per_atom": 13, "magnetic_order_without_4f_moments": "antiferromagnetic", "kind_of_order_is_decided_in_this_method": false}, "notes_on_the_results": {"notes": ["Within 1.5 eV of the Fermi level the density of states, per eV and atom and averaged over about 0.1 eV, is highest (2.48) at −0.90 eV. Within 1.5 eV of the Fermi level it is lowest (0.29) at +1.10 eV.", "The remaining notes are on the crystal's structure and ground state.", "The magnetic order is undecided, since the lowest states are too close to rank with confidence. DFT often gives a metal weak moments, outside its 4f shells, that the real one lacks, so this one's may not be real. In the real crystal, ordered 4f spins can induce such weak moments, and set their order."]}, "run_times": {"this_property": ["Our DFT code, r²SCAN single point with density of states (26 atoms, 200 k-points, 896-point k-mesh for the density of states, spin-polarised): 6.2 min on 16 vCPUs (AMD EPYC)."]}}